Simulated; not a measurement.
{"formula": "RuRhPd2", "space_group": "R3m", "property": "orbital make-up of the electronic states", "method": {"name": "r²SCAN, with Löwdin's projections of the states", "program": "our DFT code", "known_error": "In our tests on 61 crystals, our DFT code and VASP agreed within 0.05 eV on a centre and 1 point on a share nine times in ten, but another choice of orbitals often changes a share by 10 to 60% of itself, and typically moves a centre by 0.1 eV, or by 0.3 for an early metal's d and 0.7 for a metal's p."}, "notes": ["Our DFT code projects the states on free atoms' orbitals, made orthogonal by Löwdin's method, and our own script averages over energy, so counts and shares are approximate.", "A shell's centre is the mean energy of the middle 80% of its filled states, over all its element's atoms, and its marks are the means around their 10% and 90% points. Its count includes its share of the bonds, so a formally empty shell has one too.", "Energies are from the Fermi level, and states are counted down to −12 eV. A shell may have gaps between its marks, so its centre is a mean and needn't be a level. Weight in a distant band can pull a mark far out, and the centre too.", "Densities of states are of both spins, and are converged to about 5%, except beside narrow peaks and in dips. Those at the Fermi level are averaged over about 0.1 eV, so beside a steep edge they take in its tail.", "The rest of the states lies in shells that aren't named, such as most elements' outer s, or in no orbital, as between the atoms. Most metals' empty p shells aren't projected on, so their neighbours' counts and shares take in part of that weight."], "structure": {"cell": {"a": 2.736, "c": 26.412}, "sites": [["Ru", "3a", 0, 0, 0], ["Rh", "3a", 0, 0, 0.2559], ["Pd", "3a", 0, 0, 0.4165], ["Pd", "3a", 0, 0, 0.8371]], "relaxed_in": "r²SCAN", "starting_structure": "a calculated one from the Alexandria database"}, "values": {"filled_shells": {"Ru 4d": {"electrons_per_atom": 7.1, "centre_eV": -3.23, "lower_mark_eV": -5.6, "upper_mark_eV": -0.7}, "Rh 4d": {"electrons_per_atom": 8.1, "centre_eV": -3.25, "lower_mark_eV": -5.6, "upper_mark_eV": -0.7}, "Pd 4d": {"electrons_per_atom": 9.3, "centre_eV": -2.88, "lower_mark_eV": -5.0, "upper_mark_eV": -0.7}}, "states_at_the_fermi_level_per_eV_per_atom": 1.45, "mean_states_per_eV_per_atom_in_ranges_from_the_fermi_level": {"−1.5 to 0 eV": 1.23, "−0.3 to 0 eV": 1.38, "0 to 0.3 eV": 1.25, "0 to 1.5 eV": 0.91}, "shares_at_the_fermi_level_percent": {"Pd 4d": 36, "Ru 4d": 31, "Rh 4d": 27, "the rest": 6}, "states_at_the_fermi_level_per_eV_per_atom_of_its_element": {"Ru 4d": 1.77, "Rh 4d": 1.59, "Pd 4d": 1.04}}, "ground_state": {"method": "r²SCAN", "program": "our DFT code", "energy_above_hull_meV_per_atom": 70, "magnetic_order": "none"}, "notes_on_the_results": {"notes": ["Within 1.5 eV of the Fermi level the density of states, per eV and atom and averaged over about 0.1 eV, is highest (1.53) at −0.30 eV. Within 1.5 eV of the Fermi level it is lowest (0.28) at the upper end of that range."]}, "run_times": {"this_property": ["Our DFT code, r²SCAN single point with density of states (4 atoms, 15×15×15 k-mesh, 28×28×28 k-mesh for the density of states): 41 s on 16 vCPUs (AMD EPYC)."]}}